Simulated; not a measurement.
{"material": "amorphous W₅₈B₃₇Ta₅", "nominal_atomic_percent": {"B": 37.0, "Ta": 5.0, "W": 58.0}, "how_its_cells_were_made": "The learned potential PET-MAD-S 1.6 cooled 6 melts of about 100 atoms (starting temperature 4500 K) at 120 K/ps, with its pressure corrected to DFT's, to 45% of their starting temperature, and then to 300 K in a few ps. VASP, in r²SCAN at one k-point, without spin, then relaxed each glass's atoms and volume at 0 K. So fast a quench leaves more disorder than a real glass has, and the composition may really crystallise or unmix.", "cell": "Number 2 of 6. One cell's values scatter about the glass's.", "atoms_in_the_cell": {"B": 37, "Ta": 5, "W": 58}, "structure": {"method": "A learned potential's quench, relaxed in r²SCAN by VASP.", "cubic_cell_side_angstrom": 10.774, "positions_angstrom": {"B": [[7.59, 4.94, 0.66], [7.75, 6.01, 4.13], [7.89, 0.84, 3.48], [10.21, 3.33, 5.11], [0.36, 4.04, 2.03], [0.81, 8.63, 2.95], [10.15, 10.65, 8.15], [4.55, 6.52, 0.18], [2.89, 6.7, 10.38], [4.37, 3.69, 2.59], [6.3, 1.97, 9.69], [10.37, 4.32, 9.33], [7.67, 6.72, 1.1], [4.53, 0.12, 4.16], [4.24, 9.65, 1.26], [0.75, 3.31, 10.52], [7.84, 4.15, 3.78], [2.13, 1.21, 3.48], [2.52, 5.61, 7.29], [6.09, 4.92, 8.04], [2.26, 7.32, 7.65], [0.03, 4.29, 3.81], [5.64, 9.17, 6.54], [2.08, 6.09, 8.96], [1.62, 1.87, 10.1], [8.63, 1.98, 7.68], [7.51, 0.85, 7.04], [9.56, 7.64, 6.5], [7.71, 3.66, 1.96], [1.8, 1.96, 5.03], [3.73, 10.55, 9.13], [0.78, 9.93, 1.72], [9.42, 1.25, 0.5], [8.15, 9.85, 4.09], [3.02, 7.41, 3.27], [4.47, 10.7, 5.96], [5.95, 6.69, 4.36]], "Ta": [[4.97, 6.79, 6.93], [4.03, 5.01, 9.36], [7.57, 8.93, 0.27], [1.6, 0.31, 8.44], [9.3, 8.41, 8.7]], "W": [[6.14, 10.24, 2.59], [1.66, 3.66, 8.45], [4.07, 1.31, 2.03], [0.95, 5.53, 0.1], [3.33, 5.56, 1.65], [2.15, 3.44, 3.22], [7.41, 7.9, 5.68], [7.98, 6.14, 7.62], [10.13, 7.89, 1.2], [7.51, 7.94, 2.95], [4.59, 8.55, 4.66], [1.04, 6.24, 3.15], [1.35, 8.22, 9.47], [8.03, 0.37, 9.16], [5.52, 10.75, 10.61], [3.49, 9.13, 7.44], [2.52, 10.72, 0.19], [6.23, 5.29, 2.58], [8.25, 2.27, 5.37], [0.17, 6.19, 7.76], [0.75, 1.47, 1.56], [9.71, 5.76, 5.29], [9.88, 8.25, 4.25], [5.6, 3.55, 0.56], [9.21, 6.14, 10.23], [9.2, 10.37, 2.1], [0.63, 9.05, 6.76], [2.38, 10.55, 5.39], [3.19, 1.71, 6.95], [10.24, 1.99, 9.24], [0.18, 10.7, 4.07], [4.0, 2.04, 9.51], [4.18, 4.11, 6.85], [5.52, 0.26, 7.92], [0.12, 1.51, 6.47], [6.3, 2.5, 3.32], [3.93, 5.5, 4.31], [8.9, 10.07, 6.35], [4.94, 7.7, 2.07], [7.33, 1.45, 1.08], [7.77, 3.67, 9.36], [2.15, 8.05, 1.19], [6.31, 2.68, 7.36], [2.83, 9.83, 2.97], [2.79, 3.27, 0.63], [9.42, 2.56, 3.04], [6.52, 0.17, 5.2], [10.46, 10.24, 10.46], [6.69, 4.78, 5.64], [1.47, 4.16, 5.69], [6.44, 6.3, 9.9], [9.19, 5.52, 2.41], [6.59, 8.68, 8.47], [2.09, 7.19, 5.47], [4.34, 8.49, 9.96], [9.5, 3.55, 0.56], [9.55, 3.91, 7.21], [4.09, 2.44, 4.69]]}}, "density": {"method": "The volume that VASP's r²SCAN gave after the learned potential's quench.", "known_error": "Against 31 measured amorphous metals it was 3% high on average, and its root-mean-square error in a change was 9%.", "g_per_cm3": 15.9}, "resistivity": {"method": "Calculated by the Kubo–Greenwood formula, in r²SCAN without spin, by our plane-wave PAW DFT code, at 500 eV on a shifted 3×3×3 mesh. The formula's delta function is broadened to a half-width of 0.1 eV at 1/e of its height. The conductivity is averaged over the axes. The structure is VASP's relaxed one, with no thermal motion, so the temperature enters only by the Fermi function. Spin–orbit coupling, localisation beyond the cell, and a real sample's impurities, voids and surfaces are left out.", "known_error": "It narrowly missed our bar on 93 measured amorphous metals with under 40% of Mn, Fe and Co. It was about 10% low on average, and the root-mean-square error of the logarithm was 26% (32% among films), against 53% for one constant. By a split made afterwards, the 71 that are based on transition metals give 21% against 28%, with 83% of clearly different pairs in the right order, where our bar is 85%. All ten that measure over 300 µΩ cm came out at 0.4 to 0.7 of that. Only one of the 93 held nitrogen, and none was a boride or phosphide of an early transition metal.", "cautions": ["Some of these results are doubtful; see the notes after them."], "at_300_k_microohm_cm": 186.0, "at_other_broadenings_microohm_cm": {"0.05 eV": 201.0, "0.2 eV": 166.0, "0.4 eV": 153.0}, "notes_on_the_results": {"cautions": ["In this cell, the program found no broadening at which the conductivity is level at 300 K.", "Among the checked alloys that were calculated at 100 to 200 µΩ cm, one constant did as well as this method (22%), so a small difference from another such alloy may not be real."]}}, "density_of_states": {"method": "Our sums over the same levels, in r²SCAN without spin, by our plane-wave PAW DFT code, each broadened by exp(−x²/s²) with s = 0.15 eV, and counting both spins.", "known_error": "It wasn't checked against measurements. A measured Sommerfeld coefficient is larger than the bare one, by the electrons' coupling to vibrations and spins.", "at_the_fermi_level_per_ev_and_atom": 0.4}, "run_times": ["r²SCAN ground state and Kubo–Greenwood sums in our DFT code (100 atoms): 148 s on 16 vCPUs (AMD EPYC)."]}